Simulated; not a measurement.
{"material": "amorphous SiO₂/largely crystalline HfO₂ with an oxide layer of 50% Hg and 50% Ta", "family": "dipole layers between amorphous silica and largely crystalline hafnia", "design": {"dopant": "Hg", "codopant": "Ta", "share": 50}, "added_cations_1e14_per_cm2": {"Hg": 3.63, "Ta": 3.63}, "method": "Learned potentials made this structure. NEP89 quenched the two films, and PET-MAD relaxed them, and then, with every mass set to 25 u, melted the middle of the stack at 5000 K, held it at 3200 K for 4.5 ps, cooled it to 1400 K in 9 ps and then to 100 K, and relaxed it. r²SCAN at 500 eV (PAW, Γ point, dipole correction) then relaxed it for up to 12 steps, towards 0.12 eV/Å. Atoms tagged 0 stayed where the potentials put them, and those tagged 2 moved as one body. The undoped stacks' and crystalline oxides' values were calculated beforehand in the DFT code, with the same PAW files. A threshold shift is the vacuum step of a blank, which is the same stack with a layer of HfO₂, less this stack's.", "check_against_measurements": "This method missed its check: for six elements, differences between mean shifts were 0.32 V off, where 0.25 was allowed and predicting no change gives 0.44. That supports a large change's direction, and not its size. The other quantities are unchecked. No measured shift was compared for Hg.", "limits": "There is no silicon channel, gate metal or fixed charge, and the layer was put at the interface by hand. The potentials have no explicit long-range electrostatics. PET-MAD's energies favour large dipoles more than r²SCAN's do, so it probably exaggerates differences between layers. The slab's free faces can set its gap. The melt's height is fixed by an assumed volume for each oxide, which the added thickness mostly repeats.", "note": "This is one small glass. Its step scatters from glass to glass by 0.6 to 1.2 V, depending on the layer, so only the mean of many is a prediction. A state's shares are as the DFT code divides it among the atoms, and another division would give other shares.", "zero_of_the_shifts": "The blank only adds HfO₂ to HfO₂, which should shift nothing, yet its vacuum step lies 0.26 ± 0.05 V from that of the stack with no layer, for an unknown cause. So the zero of these shifts is unsure by about that much, and those from the blank were mostly more negative than the measured ones.", "left_out_of_the_mean_because": "the gap was under 0.2 eV", "r2SCAN": {"vacuum_step_hafnia_less_silica_eV": -0.339, "slab_gap_eV": 0.017, "highest_filled_state_shares": {"O": 0.96, "Si": 0.0, "Hf": 0.04, "Hg": 0.0, "Ta": 0.0}, "lowest_empty_state_shares": {"O": 0.96, "Si": 0.0, "Hf": 0.04, "Hg": 0.0, "Ta": 0.0}, "threshold_shift_V": -1.305, "largest_force_left_eV_per_angstrom": 0.144, "dopants": {"Hg": {"effective_coordination_number": 1.93, "oxygen_bond_angstrom": 2.165, "share_of_its_oxygens_on_Si": 0.83, "share_of_its_oxygens_on_Hf": 0.5}, "Ta": {"effective_coordination_number": 4.75, "oxygen_bond_angstrom": 1.918, "share_of_its_oxygens_on_Si": 0.06, "share_of_its_oxygens_on_Hf": 0.88}}, "Si_O_Si_bridges": 43, "oxygens_on_one_Si": 10, "O_O_bonds": 0}, "structure_from_the_learned_potentials": {"cell_angstrom": [10.5, 10.5, 30.0], "elements": "O O O O O O Si Si Si O O O Si O Si Si Si Si O O O O O Si O O O Si O O Si O O O Si O O O Si O O Si O O O O O Si Si O Si O O O O O Si O O Si O Si O Si Si Si O O Si O O O O Hf Hf O Hf Hf O O Hf O O O Hf O O O O O O O Hf O Hf O O O O O Hf Hf O O O Hf Hf Hf O Hf O Hf O O O Hf O Hf O O O O O Hf O O O O O Hf O O Hf O Hf O O O Hf O O Hf Hf O O O Hg Hg O O O Hg O O O Hg O Ta O O Ta O Ta O Ta O", "tags": "1100110000001101000110000111010110110110110000010000101110000101010101111222211212222121212221212122212221121111211212122121111222121111111122121111111111111111111111", "positions_angstrom": [[9.276, 4.691, 12.664], [3.304, 4.694, 10.547], [2.245, 6.961, 6.24], [9.739, 0.756, 5.454], [1.535, 0.12, 12.229], [7.688, 10.359, 9.941], [4.377, 3.445, 7.022], [8.325, 4.834, 6.802], [2.793, 5.748, 7.168], [3.972, 4.904, 6.389], [1.731, 2.239, 9.092], [9.006, 8.667, 5.781], [4.901, 8.88, 17.042], [2.592, 7.054, 13.604], [6.05, 4.673, 9.03], [8.629, 0.751, 10.988], [5.438, 9.182, 6.858], [8.047, 7.608, 6.578], [8.058, 1.578, 7.224], [2.065, 2.586, 11.519], [3.094, 7.236, 10.995], [2.16, 9.079, 7.991], [0.265, 2.458, 7.03], [9.608, 6.411, 8.813], [4.755, 3.789, 8.582], [4.826, 2.561, 11.242], [1.12, 5.671, 11.908], [0.399, 9.622, 11.665], [3.973, 8.956, 6.182], [6.87, 3.881, 10.196], [6.451, 1.424, 7.102], [9.99, 1.522, 10.466], [6.363, 3.838, 12.903], [10.213, 9.863, 7.661], [10.18, 5.132, 11.423], [0.072, 3.921, 10.419], [1.187, 9.284, 5.583], [5.434, 6.013, 9.785], [5.135, 4.625, 13.677], [9.506, 5.06, 7.914], [9.415, 6.165, 10.392], [3.451, 3.452, 11.577], [5.422, 9.258, 8.501], [1.712, 4.614, 7.64], [3.032, 2.526, 6.908], [6.487, 8.022, 6.452], [5.645, 2.652, 6.39], [3.794, 6.137, 9.993], [9.346, 2.083, 6.364], [3.34, 6.514, 8.481], [2.411, 8.58, 6.455], [6.914, 4.845, 7.649], [7.528, 1.792, 11.623], [8.411, 7.38, 8.187], [0.584, 9.562, 10.057], [9.361, 10.139, 11.969], [0.816, 2.505, 10.43], [0.404, 7.352, 8.584], [8.251, 6.157, 5.865], [1.647, 2.975, 7.662], [6.047, 0.08, 6.298], [1.923, 7.033, 12.19], [5.942, 1.275, 8.635], [6.421, 3.0, 11.504], [10.173, 9.781, 6.04], [6.092, 10.392, 9.492], [8.738, 3.546, 5.88], [5.271, 10.228, 10.887], [0.667, 8.96, 8.604], [8.227, 0.616, 14.786], [0.707, 8.128, 12.161], [3.515, 9.762, 16.948], [4.948, 4.56, 15.278], [2.098, 4.384, 23.014], [9.095, 4.378, 23.02], [0.346, 0.242, 22.722], [0.351, 6.967, 24.116], [7.228, 8.426, 20.119], [5.757, 9.538, 20.956], [7.349, 5.493, 22.735], [9.874, 9.979, 19.103], [7.349, 0.244, 22.729], [5.6, 5.824, 24.546], [0.33, 2.964, 22.531], [3.847, 1.714, 24.115], [8.038, 6.558, 19.195], [2.096, 0.574, 24.532], [4.416, 5.072, 17.954], [5.595, 3.012, 24.5], [2.297, 2.174, 17.093], [2.106, 8.267, 24.478], [3.865, 8.216, 22.527], [0.342, 1.716, 24.114], [10.339, 5.67, 16.819], [3.856, 6.97, 24.115], [6.076, 9.659, 16.217], [9.102, 8.265, 24.492], [7.25, 3.74, 19.024], [2.102, 5.828, 24.538], [2.09, 3.014, 24.481], [5.602, 9.629, 23.011], [0.846, 4.009, 16.924], [9.098, 0.569, 24.54], [3.851, 0.244, 22.72], [5.606, 8.266, 24.49], [9.296, 7.101, 17.709], [6.688, 1.076, 16.206], [5.601, 4.378, 23.023], [1.61, 1.838, 20.189], [3.707, 4.716, 19.711], [2.103, 8.901, 20.924], [4.111, 8.55, 20.292], [5.593, 0.569, 24.538], [10.423, 8.683, 17.175], [6.851, 1.044, 18.18], [7.345, 1.716, 24.122], [5.386, 4.414, 20.88], [9.097, 9.628, 23.013], [8.277, 8.958, 18.419], [9.104, 5.822, 24.544], [3.855, 2.965, 22.534], [5.316, 8.498, 18.554], [3.853, 5.491, 22.73], [3.97, 3.447, 16.84], [4.025, 2.716, 18.891], [3.108, 6.758, 19.914], [5.066, 6.218, 13.507], [9.089, 3.012, 24.498], [7.343, 2.962, 22.537], [2.1, 9.633, 23.007], [8.986, 9.332, 20.854], [0.348, 5.49, 22.729], [1.282, 7.066, 20.804], [1.846, 4.8, 20.992], [0.404, 3.457, 20.183], [9.177, 4.484, 20.909], [4.796, 7.535, 16.126], [8.156, 2.517, 16.504], [3.516, 6.347, 15.215], [3.751, 10.422, 19.584], [0.345, 8.215, 22.53], [7.354, 6.969, 24.122], [7.213, 5.181, 20.386], [7.355, 8.214, 22.532], [9.978, 3.362, 18.369], [1.361, 10.28, 18.371], [8.937, 5.646, 14.406], [6.24, 8.622, 12.36], [5.988, 6.907, 20.582], [3.729, 3.972, 13.069], [0.036, 2.88, 15.378], [6.832, 7.978, 14.764], [8.223, 6.834, 15.894], [2.14, 7.667, 16.071], [1.76, 4.261, 18.735], [3.353, 10.441, 11.466], [0.098, 7.39, 19.384], [9.769, 1.21, 15.645], [2.505, 4.709, 15.955], [5.062, 2.037, 15.97], [2.742, 1.254, 18.851], [0.771, 10.493, 15.306], [8.253, 2.293, 18.469], [9.561, 0.724, 17.421], [1.597, 9.344, 16.6], [9.275, 1.362, 19.836]]}, "structure_after_r2SCAN": {"cell_angstrom": [10.5, 10.5, 30.0], "elements": "O O O O O O Si Si Si O O O Si O Si Si Si Si O O O O O Si O O O Si O O Si O O O Si O O O Si O O Si O O O O O Si Si O Si O O O O O Si O O Si O Si O Si Si Si O O Si O O O O Hf Hf O Hf Hf O O Hf O O O Hf O O O O O O O Hf O Hf O O O O O Hf Hf O O O Hf Hf Hf O Hf O Hf O O O Hf O Hf O O O O O Hf O O O O O Hf O O Hf O Hf O O O Hf O O Hf Hf O O O Hg Hg O O O Hg O O O Hg O Ta O O Ta O Ta O Ta O", "tags": "1100110000001101000110000111010110110110110000010000101110000101010101111222211212222121212221212122212221121111211212122121111222121111111122121111111111111111111111", "positions_angstrom": [[9.398, 4.708, 12.705], [3.372, 4.728, 10.593], [2.245, 6.961, 6.24], [9.739, 0.756, 5.454], [1.564, 0.178, 12.176], [7.736, 10.357, 9.898], [4.377, 3.445, 7.022], [8.325, 4.834, 6.802], [2.793, 5.748, 7.168], [3.972, 4.904, 6.389], [1.731, 2.239, 9.092], [9.006, 8.667, 5.781], [5.345, 8.993, 16.881], [2.633, 6.98, 13.604], [6.05, 4.673, 9.03], [8.679, 0.739, 10.958], [5.438, 9.182, 6.858], [8.047, 7.608, 6.578], [8.058, 1.578, 7.224], [2.122, 2.636, 11.532], [3.144, 7.285, 10.987], [2.16, 9.079, 7.991], [0.265, 2.458, 7.03], [9.608, 6.411, 8.813], [4.755, 3.789, 8.582], [4.874, 2.558, 11.228], [1.165, 5.728, 11.823], [0.438, 9.638, 11.663], [3.973, 8.956, 6.182], [6.913, 3.847, 10.13], [6.451, 1.424, 7.102], [10.042, 1.525, 10.478], [6.503, 3.878, 12.786], [10.213, 9.863, 7.661], [10.228, 5.15, 11.406], [0.097, 3.922, 10.425], [1.187, 9.284, 5.583], [5.465, 6.022, 9.77], [5.323, 4.695, 13.563], [9.506, 5.06, 7.914], [9.414, 6.156, 10.393], [3.525, 3.477, 11.609], [5.422, 9.258, 8.501], [1.712, 4.614, 7.64], [3.032, 2.526, 6.908], [6.487, 8.022, 6.452], [5.645, 2.652, 6.39], [3.831, 6.166, 9.996], [9.346, 2.083, 6.364], [3.34, 6.514, 8.481], [2.411, 8.58, 6.455], [6.914, 4.845, 7.649], [7.563, 1.766, 11.588], [8.411, 7.38, 8.187], [0.594, 9.548, 10.059], [9.391, 10.13, 11.954], [0.863, 2.518, 10.451], [0.404, 7.352, 8.584], [8.251, 6.157, 5.865], [1.647, 2.975, 7.662], [6.047, 0.08, 6.298], [1.985, 7.055, 12.182], [5.942, 1.275, 8.635], [6.474, 2.981, 11.438], [10.173, 9.781, 6.04], [6.126, 10.384, 9.483], [8.738, 3.546, 5.88], [5.338, 10.215, 10.905], [0.667, 8.96, 8.604], [8.798, 0.776, 14.853], [0.791, 8.178, 12.222], [4.064, 10.028, 16.764], [5.376, 4.694, 15.174], [2.835, 4.389, 23.053], [9.832, 4.382, 23.059], [1.083, 0.247, 22.761], [1.089, 6.972, 24.154], [8.066, 8.462, 20.337], [6.482, 9.518, 20.942], [8.086, 5.498, 22.774], [10.588, 10.055, 19.132], [8.086, 0.248, 22.768], [6.338, 5.828, 24.585], [1.068, 2.969, 22.57], [4.585, 1.719, 24.154], [8.906, 6.668, 19.4], [2.833, 0.579, 24.571], [5.182, 5.162, 18.075], [6.332, 3.017, 24.539], [2.921, 2.429, 17.184], [2.844, 8.272, 24.517], [4.602, 8.221, 22.566], [1.08, 1.72, 24.153], [10.999, 5.85, 17.033], [4.593, 6.974, 24.154], [6.668, 9.765, 16.314], [9.839, 8.269, 24.531], [7.967, 3.875, 19.005], [2.839, 5.832, 24.577], [2.827, 3.019, 24.52], [6.339, 9.634, 23.05], [1.435, 4.158, 16.972], [9.835, 0.574, 24.579], [4.588, 0.248, 22.759], [6.343, 8.27, 24.529], [9.902, 7.292, 17.733], [7.285, 1.171, 16.329], [6.338, 4.383, 23.062], [2.385, 1.804, 20.297], [4.47, 4.769, 19.813], [2.849, 8.969, 20.943], [4.832, 8.559, 20.228], [6.33, 0.574, 24.577], [10.946, 8.903, 17.156], [7.526, 1.161, 18.296], [8.082, 1.72, 24.161], [6.149, 4.458, 20.949], [9.834, 9.633, 23.052], [8.887, 9.093, 18.585], [9.842, 5.827, 24.583], [4.593, 2.97, 22.573], [5.517, 8.41, 18.354], [4.59, 5.496, 22.769], [4.625, 3.682, 16.868], [4.746, 2.789, 18.946], [3.769, 6.754, 20.026], [5.177, 6.27, 13.314], [9.826, 3.017, 24.537], [8.081, 2.967, 22.576], [2.837, 9.638, 23.046], [9.796, 9.436, 20.946], [1.085, 5.495, 22.768], [1.943, 7.213, 20.799], [2.471, 4.777, 20.97], [1.036, 3.316, 20.286], [9.884, 4.464, 20.964], [5.255, 7.77, 15.802], [8.78, 2.645, 16.584], [3.883, 6.526, 15.076], [4.498, 10.494, 19.572], [1.083, 8.22, 22.568], [8.091, 6.974, 24.161], [7.967, 5.217, 20.418], [8.092, 8.218, 22.571], [10.681, 3.459, 18.44], [2.041, 10.412, 18.362], [9.244, 5.724, 14.42], [6.426, 8.942, 12.53], [6.672, 6.938, 20.47], [3.884, 3.975, 13.102], [0.61, 3.123, 15.427], [7.458, 8.149, 14.741], [8.778, 6.96, 15.959], [2.65, 7.905, 16.012], [2.546, 4.172, 18.834], [3.398, 10.457, 11.442], [0.822, 7.755, 19.368], [10.317, 1.442, 15.695], [3.092, 4.958, 16.119], [5.714, 2.207, 16.094], [3.489, 1.333, 18.909], [1.33, 10.758, 15.3], [8.948, 2.371, 18.542], [10.203, 0.874, 17.482], [2.138, 9.575, 16.558], [10.074, 1.515, 19.92]]}, "run_times": ["melt and quench of 2 cells with the learned potential PET-MAD, 64 runs (166 atoms): 2,967 to 5,848 s each on 4 vCPUs (AMD EPYC, Intel Xeon).", "r²SCAN relaxation, 120 runs (166 atoms): 178 to 1,209 s each on 16 vCPUs (AMD EPYC, Intel Xeon).", "HSE06 single point, 3 runs (166 atoms): 631 to 930 s each on 16 vCPUs (AMD EPYC, Intel Xeon)."]}